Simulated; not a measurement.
{"formula": "Ca12Al14O33", "space_group": "I-4", "property": "orbital make-up of the electronic states", "method": {"name": "r²SCAN, with Löwdin's projections of the states", "program": "our DFT code", "known_error": "In our tests on 61 crystals, our DFT code and VASP agreed within 0.05 eV on a centre and 1 point on a share nine times in ten, but another choice of orbitals often changes a share by 10 to 60% of itself, and typically moves a centre by 0.1 eV, or by 0.3 for an early metal's d and 0.7 for a metal's p."}, "notes": ["Our DFT code projects the states on free atoms' orbitals, made orthogonal by Löwdin's method, and our own script averages over energy, so counts and shares are approximate.", "A shell's centre is the mean energy of the middle 80% of its filled states, over all its element's atoms, and its marks are the means around their 10% and 90% points. Its count includes its share of the bonds, so a formally empty shell has one too.", "What a shell has below the lowest energy that is counted, as in the 2s bands of N, O and F, is left out, so its count can be short.", "Energies are from the valence-band top, and states are counted down to −12 eV. A shell may have gaps between its marks, so its centre is a mean and needn't be a level. Weight in a distant band can pull a mark far out, and the centre too.", "The shares of the highest filled and the lowest empty state are means over any states that are degenerate with them. Those within 0.3 eV can differ, since a flatter band nearby can outweigh that state.", "The empty d shell of Ca is projected on for the shares, and not for the counts.", "The d shell of Ca is wide enough to take in part of the neighbours' states, so its weight in the filled states can be too high.", "The remaining notes are on the crystal's structure and ground state.", "The gap in r²SCAN is typically 20 to 30% too narrow, by our tests."], "caution": "Some of these results are doubtful; see the notes after them.", "structure": {"cell": {"a": 12.002, "c": 11.903}, "sites": [["Ca", "4e", 0, 0, 0.3213], ["Ca", "4f", 0, 0.5, 0.5144], ["Ca", "8g", 0.1113, 0.2468, 0.1227], ["Ca", "8g", 0.1352, 0.7543, 0.6232], ["Al", "2a", 0, 0, 0], ["Al", "2c", 0, 0.5, 0.25], ["Al", "8g", 0.0165, 0.7692, 0.8567], ["Al", "8g", 0.0181, 0.7304, 0.3925], ["Al", "8g", 0.1259, 0.2504, 0.6256], ["O", "2b", 0, 0, 0.5], ["O", "8g", 0.0353, 0.192, 0.7232], ["O", "8g", 0.0373, 0.308, 0.5249], ["O", "8g", 0.058, 0.5972, 0.3411], ["O", "8g", 0.0594, 0.8932, 0.9207], ["O", "8g", 0.0675, 0.3181, 0.9364], ["O", "8g", 0.0691, 0.1938, 0.3068], ["O", "8g", 0.1473, 0.7114, 0.816], ["O", "8g", 0.1534, 0.7797, 0.4273]], "relaxed_in": "r²SCAN", "starting_structure": "a calculated one from the Alexandria database"}, "values": {"filled_shells": {"Al 3p": {"electrons_per_atom": 0.7, "centre_eV": -4.66, "lower_mark_eV": -6.1, "upper_mark_eV": -3.0}, "O 2p": {"electrons_per_atom": 5.3, "centre_eV": -3.61, "lower_mark_eV": -5.9, "upper_mark_eV": -2.2}}, "shares_within_0.3_eV_of_the_valence_band_top_percent": {"O 2p": 87, "Ca 3d": 10, "Al 3p": 1, "the rest": 2}, "shares_within_0.3_eV_of_the_conduction_band_bottom_percent": {"Ca 3d": 12, "O 2p": 5, "Al 3p": 5, "the rest": 78}, "shares_of_the_highest_filled_state_percent": {"O 2p": 87, "Ca 3d": 10, "Al 3p": 1, "the rest": 2}, "shares_of_the_lowest_empty_state_percent": {"Ca 3d": 11, "Al 3p": 3, "O 2p": 2, "the rest": 84}}, "ground_state": {"method": "r²SCAN", "program": "our DFT code", "energy_above_hull_meV_per_atom": 17, "magnetic_order": "none"}, "notes_on_the_results": {"notes": ["The rest of the states lies in shells that aren't named, such as most elements' outer s, or in no orbital, as between the atoms. At the conduction-band bottom it is so large that the named shells are a poor description. Most metals' empty p shells aren't projected on, so their neighbours' counts and shares take in part of that weight."]}, "run_times": {"this_property": ["Our DFT code, r²SCAN single point with density of states, 2 runs (59 atoms, 3×3×3 k-mesh, 7×7×7 k-mesh for the density of states): 3.9 to 4.2 min each on 16 vCPUs (AMD EPYC).", "Of these, the runs added for the analysis of the shells (methods run: r²SCAN) used 63 vCPU-minutes.", "Of these, the runs added for the analysis of the band edges (methods run: r²SCAN) used 67 vCPU-minutes.", "A calculation may also rest on runs that weren't added for it."]}}